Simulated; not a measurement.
{"formula": "EuO", "space_group": "Fm-3m", "property": "relaxed structure and ground state", "method": {"name": "HSEsol", "program": "dft", "in_general": "The crystal is relaxed with density functional theory in a plane-wave PAW code, using HSEsol, a hybrid of PBEsol with a quarter of exact exchange at short range, with spin. DFT starts from a learned potential's guess (PET-MAD or PET-OMat) where that lies near the starting structure, and from the starting structure too where the guess goes far. A few collinear magnetic orders are tried wherever a moment survives, and the relaxation keeps the starting symmetry unless such an order lowers it. All this is at 0 K, for perfectly ordered crystals, without zero-point energy, spin–orbit coupling, a Hubbard U or long-range dispersion forces. Here r²SCAN relaxes each crystal first and searches its magnetic orders. HSEsol then relaxes it again on a coarser k-mesh, and its energy is corrected to the usual mesh by the change that r²SCAN shows between the two. In HSE06, where we tested it, that leaves an error of about 2 meV per atom in an insulator, and up to 20 in a metal. Where both functionals give a crystal no moments and a gap of over 0.15 eV, and r²SCAN shows that the coarser mesh displaces its structure, that is corrected in the same way.", "caveats": ["HSEsol keeps HSE06's screening length, which HSE06's authors chose partly by its agreement with 13 solids' measured band gaps."]}, "notes": ["Eu's 4f electrons are in the valence. Functionals often place such levels poorly, and we haven't tested HSEsol on them.", "HSEsol began from r²SCAN's result, and ran on a coarser k-mesh. Its energy is corrected to the usual mesh by the change that r²SCAN shows between the two, which in a metal leaves it uncertain by 5 to 20 meV per atom."], "caution": "Some of these results are doubtful; see the notes after them.", "values": {"volume_Å3_per_atom": 16.16, "density_g_per_cm3": 8.63, "formation_energy_eV_per_atom": -2.863, "band_gap_eV": 0.0, "magnetic_order": "ferromagnetic", "net_spin_moment_μB_per_formula_unit": 7.0, "largest_atomic_spin_moment_μB": 6.74}, "structure": {"cell": {"a": 5.056}, "sites": [["Eu", "4a", 0, 0, 0], ["O", "4b", 0.5, 0.5, 0.5]], "relaxed_in": "HSEsol", "starting_structure": "a measured one from the Crystallography Open Database", "before_relaxation": {"space_group": "Fm-3m", "cell": {"a": 5.144}, "sites": [["Eu", "4a", 0, 0, 0], ["O", "4b", 0.5, 0.5, 0.5]]}}, "measured": ["Measured at an unlisted temperature: a = 5.144 Å (Wyckoff, Crystal Structures, volume 1, 1963; COD 9008633). The relaxed volume is 5.0% smaller."], "notes_on_the_results": {"notes": ["Relaxed EuO: space group Fm-3m, 2 atoms in the primitive cell, 16.16 Å³ per atom, 8.63 g/cm³", "Neighbours: Eu has 6 O at 2.53 Å [EuO₆ octahedron]. O has 6 Eu at 2.53 Å. The shortest Eu–Eu distance is 3.58 Å.", "Formation energy: −2.863 eV per atom, from distorted bcc Eu (space group Cmme, antiferromagnetic in the lowest state that our search found in HSEsol) and O₂ molecules.", "Magnetism: ferromagnetic, with a net moment of 7.00 μB per formula unit (μ₀M = 2.524 T). The pairs that O bridges at over 140° are Eu–O–Eu at 5.06 Å (180°). The moments within atomic spheres, whose radii are about 0.4 of each atom's shortest bond and so grow with it, are Eu 6.74, O −0.08 μB. r²SCAN searched the magnetic orders from six collinear starts, and its best with opposed spins was then relaxed in HSEsol too. In HSEsol that lies 29 meV per Eu above parallel spins, give or take 40 on these k-meshes, which is too little to rank them. Only one of the two has a gap, so they may differ in the state of their orbitals and not just in the coupling of their spins. In r²SCAN itself, the best order with opposed spins lies 43 meV per Eu above parallel spins.", "r²SCAN had relaxed the crystal to 16.07 Å³ per atom.", "Band gap (HSEsol): none, so it is a metal. The run keeps the crystal's symmetry, so it would miss a gap that needs orbitals or charges to order."]}, "run_times": {"this_calculation": ["r²SCAN single point, 11 runs (spin-polarised): from 5 s (2 atoms, 7×7×7 k-mesh) to 40 s (4 atoms, 3,042 k-points) on 4 vCPUs (Intel Xeon), summing to 2.5 min.", "r²SCAN single point (8 atoms, 2,000 k-points, spin-polarised): 53 s on 16 vCPUs (Intel Xeon).", "r²SCAN relaxation, 4 runs (spin-polarised): from 16 s (2 atoms, 14×14×14 k-mesh, 4 steps) to 2.6 min (4 atoms, 576 k-points, 5 steps) on 4 vCPUs (Intel Xeon), summing to 3.9 min.", "r²SCAN relaxation, 2 runs (spin-polarised): 62 s (4 atoms, 3,042 k-points, 2 steps) and 2.1 min (8 atoms, 432 k-points, 5 steps) on 16 vCPUs (Intel Xeon).", "r²SCAN+U single point, 13 runs (spin-polarised): from 2 s (2 atoms, 7×7×7 k-mesh) to 75 s (2 atoms, 20×20×20 k-mesh) on 4 vCPUs (Intel Xeon), summing to 4.0 min.", "r²SCAN+U single point (8 atoms, 2,000 k-points, spin-polarised): 98 s on 16 vCPUs (Intel Xeon).", "r²SCAN+U search for the lowest filling of the orbitals, 2 runs (2 atoms, 4×4×4 k-mesh, spin-polarised, light settings): 2 to 6 s each on 4 vCPUs (Intel Xeon).", "HSEsol single point, 4 runs (spin-polarised): from 62 s (2 atoms, 12×12×12 k-mesh) to 8.4 min (4 atoms, 864 k-points) on 16 vCPUs (Intel Xeon), summing to 15 min.", "PBEsol+U single point, 4 runs (spin-polarised): from 1 s (2 atoms, 4×4×4 k-mesh) to 3 s (4 atoms, 32 k-points) on 4 vCPUs (Intel Xeon), summing to 10 s.", "PBEsol+U search for the lowest filling of the orbitals, 2 runs (spin-polarised, light settings): 2 s (2 atoms, 4×4×4 k-mesh) and 8 s (4 atoms, 32 k-points) on 4 vCPUs (Intel Xeon).", "HSEsol relaxation, 2 runs (spin-polarised): 5.6 min (2 atoms, 12×12×12 k-mesh, 4 steps) and 26 min (4 atoms, 864 k-points, 5 steps) on 16 vCPUs (Intel Xeon).", "Together these used 15 vCPU-hours."]}}